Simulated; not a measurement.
{"formula": "CsGaHP3O10", "space_group": "C2", "property": "Bader charges", "method": {"name": "r²SCAN, with Bader's analysis of the density", "program": "our DFT code", "known_error": "In our tests on over 100 crystals, our DFT code's and VASP's mean charges of an element differed by 0.01 e in the median, and by about 0.3 e at most, in perchlorates, where our DFT code's match a calculation with all the electrons."}, "notes": ["Sites are numbered by element in the order of the structure's list, and are given only where an element's atoms differ by 0.05 e or more.", "A Bader charge is not an oxidation state: in a salt it's usually smaller, and in an alloy it also counts how the atoms share the space.", "Our own script averages the atoms' charges, and gives any maximum of the density on a bond between two like atoms of a non-metal or metalloid to those atoms.", "The remaining notes are on the crystal's structure and ground state.", "The gap in r²SCAN is typically 20 to 30% too narrow, by our tests."], "values": {"mean_charges_e": {"Cs": 0.93, "Ga": 2.16, "H": 0.67, "P": 3.88, "O": -1.54}, "charges_of_unlike_sites_e": {"O1": -1.53, "O2": -1.51, "O3": -1.6, "O4": -1.53, "O5": -1.53}, "mean_basin_volumes_Å3": {"Cs": 37.5, "Ga": 6.7, "H": 1.1, "P": 2.9, "O": 16.5}}, "structure": {"cell": {"a": 9.066, "b": 8.756, "c": 6.23, "beta": 111.88}, "sites": [["Cs", "2a", 0, 0, 0], ["Ga", "2b", 0, 0.6645, 0.5], ["H", "2b", 0, 0.2541, 0.5], ["P", "2a", 0, 0.5678, 0], ["P", "4c", 0.1819, 0.3831, 0.3946], ["O", "4c", 0.0517, 0.6603, 0.8383], ["O", "4c", 0.0596, 0.2568, 0.3579], ["O", "4c", 0.1431, 0.4581, 0.1384], ["O", "4c", 0.1494, 0.8297, 0.534], ["O", "4c", 0.1658, 0.5103, 0.5495]], "relaxed_in": "r²SCAN", "starting_structure": "a measured one from the Crystallography Open Database"}, "ground_state": {"method": "r²SCAN", "program": "our DFT code", "energy_above_hull_meV_per_atom": 0, "magnetic_order": "none"}, "notes_on_the_results": {"notes": ["The basins leave out 5% of the cell, where the density is under 0.001 electrons per bohr³."]}, "run_times": {"this_property": ["Our DFT code, r²SCAN single point with Bader charges (16 atoms, 175 k-points): 13 s on 16 vCPUs (AMD EPYC)."]}}